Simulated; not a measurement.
{"step": "CH3C(CH2)NH2* → CH3C(CH2)NH* + H*", "face": "Cu(111)", "about": "Part of a network of reactions for the thermal atomic layer deposition of Cu on itself. The slab was cut from the crystal at rev-vdW-DF2's lattice (a = 3.608 Å), and is 6.2 Å thick, with its lowest 50% of atoms held. In rev-vdW-DF2's tests of this slab with Cl, CO and an adatom, a finer k-mesh than the energies' moved an energy of adsorption by up to 0.02 eV (1.4%), a wider cell (where the site was the same) by 0.03 eV (2.2%), and more held layers by 0.04 eV (3.0%), where the percentages are of those energies' mean size.", "method": "Plane-wave PAW DFT in our DFT code. rev-vdW-DF2 made the structures and vibrations, from starts that learned potentials proposed, and r²SCAN+rVV10, optB88-vdW and RPBE are single points on those structures. optB88-vdW is close kin to rev-vdW-DF2, so their agreement shows little, and RPBE has no dispersion, so it binds large fragments too weakly. A star marks what is adsorbed. Each fragment is alone in its cell on a clean face, where a film that grows is crowded and rough. Energies are electronic, with no zero-point energy unless they say so. The slab is Cu64, with its lowest 32 atoms held, in a cell of 0.90 nm² by 22.5 Å, with a dipole correction. Its k-mesh is 2×2 shifted for structures and 4×4 shifted for energies, which are extrapolated from a Gaussian smearing of 0.2 eV. Each energy had a search for lower electronic states. rev-vdW-DF2's also tested for a magnet, and the other methods have spin only where it found one. Wavenumbers are with the slab held still, so by the reduced mass the stretch of a bond to one of its atoms is too low, by up to about half where that atom is much the lighter. Reactants and products are each at their lowest found, and apart, from runs that aren't among those timed here. Free molecules and solids were relaxed in rev-vdW-DF2 too, in cells and meshes of their own, and each method has one cutoff for them and the slab. Atoms count as bonded within 1.22 times the sum of their covalent radii plus 0.1 Å, and hollows of different stacking aren't told apart.", "search": "The learned potential PET-MAD began 18 scans and 40 guesses with the bonds half made, and refined the lowest, which it also tried at 24 other places. Another learned potential climbed from 32 copies of the lowest tops. DFT tried 4 of the lowest paths, and a lower one may exist. Moves between sites and conformers are taken to be faster than the step. One calculator jumped between all these structures, which is the likely cause of any warning on its trajectory's energy.", "known_errors": ["Against 15 barriers of small molecules on Ru, Rh, Ir and NiAl, derived from measurements (three are those of functionals that match molecular beams, one of them RPBE), the mean absolute error was 0.41 eV (46% of the mean size) in rev-vdW-DF2, 0.50 (55%) in r²SCAN+rVV10, 0.35 (39%) in optB88-vdW and 0.16 (18%) in RPBE. On average rev-vdW-DF2 put the 7 from the gas 0.56 eV (77%) too low, the 5 splittings on the surface 0.29 eV (31%) too low and the 3 recombinations 0.28 eV (22%) too high. In rev-vdW-DF2, 29 differences between them of over 0.2 eV (0.87 on average) were 58% off, and 86% had the right sign. So rev-vdW-DF2 missed our pass mark (0.2 eV and 25%, with differences under 50% off and 85% right in sign). RPBE met it. Trends between faces are barely tested. No measured case had a halogen, a precursor or a large ligand, or was on Mo or a silicide.", "A random 162 steps were searched again on PET-MAD alone, about three times as hard and from another seed. In rev-vdW-DF2 its top was over 0.1 eV lower (about 14% of a typical barrier) in 24, and that much higher in 11. Only 10 of the lower ones were converged saddles that lead to the products, and those were at most 0.5 eV lower.", "As a test of the program alone, VASP made r²SCAN+rVV10 single points on the same structures for 1099 steps of smaller fragments without spin. Its barriers differed from our DFT code's by a mean 0.004 eV (0.6% of their mean size), and by at most 0.03."], "outcome": "The top is a saddle that was converged on DFT's forces, with a negative curvature along its mode. DFT relaxations from its two sides gave the structures before and after it. Those could stop at 0.05 eV/Å, so either may be a shelf and no true minimum.", "top_above_the_reactants_eV": {"rev-vdW-DF2": 1.25, "r²SCAN+rVV10": 1.22, "optB88-vdW": 1.29, "RPBE": 1.36, "range": "0.14 eV, 11% of their mean size (0.07 eV without RPBE)"}, "top_above_the_free_molecule_eV": {"rev-vdW-DF2": 0.4, "r²SCAN+rVV10": 0.15, "optB88-vdW": 0.38, "RPBE": 1.41, "range": "1.26 eV, 215% of their mean size (0.25 eV without RPBE)", "signs": "agree"}, "reaction_energy_eV": {"rev-vdW-DF2": 0.3, "r²SCAN+rVV10": 0.07, "optB88-vdW": 0.35, "RPBE": 0.52, "range": "0.45 eV, 145% of their mean size (0.28 eV without RPBE)", "signs": "agree"}, "rates": {"about": "By transition-state theory, at kT/h over the highest in free energy of the top and the two sides, with no tunnelling, diffusion or count of equivalent paths. Where two fragments meet, a constant is per site, and is to be multiplied by both coverages. The adsorbate's atoms vibrate harmonically on a rigid slab, with imaginary modes and those under 50 cm⁻¹ raised to that, which understates the entropy of what is loosely bound.", "°C": [200, 300, 400], "forward": {"rev-vdW-DF2_zero_point_change_to_the_top_eV": -0.24, "rev-vdW-DF2_prefactor_over_the_top_at_300_°C_per_s": "3.4e+12", "log10_rate_constant_per_s": {"rev-vdW-DF2": [1.7, 3.6, 5.0], "r²SCAN+rVV10": [2.0, 3.9, 5.2], "optB88-vdW": [1.3, 3.3, 4.7], "RPBE": [0.5, 2.7, 4.2], "range": [1.5, 1.2, 1.0], "range_without_RPBE": [0.7, 0.6, 0.5]}}, "backward": {"rev-vdW-DF2_zero_point_change_to_the_top_eV": -0.08, "rev-vdW-DF2_prefactor_over_the_top_at_300_°C_per_s": "1.6e+13", "log10_rate_constant_per_s": {"rev-vdW-DF2": [3.9, 5.6, 6.8], "r²SCAN+rVV10": [1.8, 3.8, 5.3], "optB88-vdW": [4.0, 5.7, 6.8], "RPBE": [5.1, 6.6, 7.6], "range": [3.3, 2.8, 2.3], "range_without_RPBE": [2.2, 1.9, 1.5]}}, "from_the_gas": {"about": "Of an ideal gas that is trapped at every collision, and then either leaves or takes this step, on 15 sites a nm².", "collisions_per_site_and_s_at_10_Pa": [11000.0, 9700.0, 9000.0], "log10_chance_per_collision": {"rev-vdW-DF2": [-6.5, -5.9, -5.5], "r²SCAN+rVV10": [-3.8, -3.7, -3.6], "optB88-vdW": [-6.3, -5.8, -5.4], "RPBE": [-17.2, -14.8, -13.1], "range": [13.4, 11.1, 9.5], "range_without_RPBE": [2.7, 2.2, 1.9]}}}, "in_rev-vdW-DF2": {"apart": {"CH3C(CH2)NH2*": "C to 1 Cu", "CH3C(CH2)NH*": "C to 1 Cu; N to 1 Cu", "H*": "H to 3 Cu"}, "along_the_path": {"before": {"eV_against_the_top_on_the_structures_mesh": -1.24, "parting_N9–H10_Å": 1.02, "bonded": "C to 1 Cu"}, "top": {"eV_against_the_top_on_the_structures_mesh": 0.0, "parting_N9–H10_Å": 1.67, "bonded": "C to 1 Cu; H to 2 Cu"}, "after": {"eV_against_the_top_on_the_structures_mesh": -0.84, "parting_N9–H10_Å": 2.99, "bonded": "C to 1 Cu; N to 2 Cu; H to 3 Cu"}}, "at_the_top": {"bonds_to_the_slab_Å": {"C1–Cu(s)": [2.08], "H10–Cu(s)": [1.81, 1.84]}, "own_bonds_Å": {"C1–C4": 1.44, "C4–C5": 1.51, "C4–N9": 1.32}, "bader_charge_e": -0.29, "bader_charges_e": {"C1": -0.19, "C4": 0.56, "C5": 0.0, "N9": -1.08}, "work_function_eV": {"clean": 5.02, "with_it": 4.37}, "d_band_centre_of_the_bonded_atoms_when_clean_eV": -2.44, "largest_move_of_a_slab_atom_Å": 0.17, "wavenumbers_cm-1": "890i 51 66 86 110 128 175 308 409 488 535 650 675 754 809 851 872 970 995 1057 1105 1314 1343 1401 1418 1427 1469 2934 2988 2995 3014 3064 3354", "structure_Å": "C1 0.00 0.00 2.23; H2 -0.89 0.63 2.36; H3 0.91 0.47 2.62; C4 -0.19 -1.37 2.63; C5 0.98 -2.11 3.24; H6 1.94 -1.74 2.85; H7 0.92 -3.19 3.06; H8 0.98 -1.95 4.33; N9 -1.36 -1.95 2.50; H10 -2.24 -1.62 1.13; H11 -1.39 -2.94 2.78; Cu(s) 0.30 -0.10 0.17; Cu(s) -1.03 -2.37 0.02; Cu(s) -3.55 -2.33 0.04"}}, "notes": ["No barrier was sought between the gas and its adsorbed state."], "run_times": ["a search for a fragment's poses with the learned potential PET-MAD (75 atoms): 722 s on 16 vCPUs (Intel Xeon).", "a search for a step's saddles with the learned potential PET-MAD (75 atoms): 593 s on 16 vCPUs (AMD EPYC).", "rev-vdW-DF2 search for a saddle and its ends in our DFT code, with the learned potential PET-MAD choosing the steps, 2 runs (75 atoms): 600 to 2,668 s each on 16 vCPUs (AMD EPYC, Intel Xeon).", "rev-vdW-DF2 relaxation of a slab in our DFT code (64 atoms): 33 s on 16 vCPUs (AMD EPYC).", "rev-vdW-DF2 single point on a slab in our DFT code, with a search for lower electronic states, 3 runs (64 to 75 atoms): 61 to 397 s each on 16 vCPUs (AMD EPYC, Intel Xeon).", "r²SCAN+rVV10 single point on a slab in our DFT code, with a search for lower electronic states, 2 runs (64 to 75 atoms): 156 to 215 s each on 16 vCPUs (AMD EPYC).", "optB88-vdW single point on a slab in our DFT code, with a search for lower electronic states, 2 runs (64 to 75 atoms): 51 to 95 s each on 16 vCPUs (AMD EPYC, Intel Xeon).", "RPBE single point on a slab in our DFT code, with a search for lower electronic states, 2 runs (64 to 75 atoms): 42 to 73 s each on 16 vCPUs (AMD EPYC, Intel Xeon).", "searches for saddles and their ends with a learned potential, and not DFT (75 atoms): 20 s on one shared H100.", "rev-vdW-DF2 force constants of an adsorbate by finite differences in our DFT code, 2 runs (75 atoms): 423 to 665 s each on 16 vCPUs (AMD EPYC, Intel Xeon)."]}